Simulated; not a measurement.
{"formula": "GaVO4", "space_group": "C2/m", "property": "large polarons", "method": {"name": "r²SCAN, by Fröhlich's model and Feynman's solution of it, from the band masses, the Born charges and the vibrations at Γ", "program": "dft", "known_error": "In our tests on six simple semiconductors and halides, the electrons' coupling lay within 20% of the value that follows from measurements in five (listed by Devreese, arXiv:cond-mat/0004497) and was half of it in CuCl (whose measured phonon we took from memory), and holes, edges of d or f bands and compounds of Pb, Bi or Po weren't tested."}, "notes": ["Masses are in electron masses, at the polar phonons' energy from each band edge, and α is the Fröhlich coupling. The model leaves out short-range forces, which can trap a carrier whatever its α.", "Here k is in the reciprocal vectors of the cell that is given.", "The remaining notes are on the crystal's structure and ground state.", "In our tests on thirteen oxides of pentavalent V, the gap in r²SCAN was from 13% narrower than the measured one to 30% wider, and more often wider."], "structure": {"cell": {"a": 12.028, "b": 3.615, "c": 6.548, "beta": 107.58}, "sites": [["Ga", "4i", 0.1991, 0, 0.3076], ["V", "4i", 0.0996, 0, 0.7348], ["O", "4i", 0.0488, 0, 0.3491], ["O", "4i", 0.1366, 0, 0.9978], ["O", "4i", 0.2557, 0, 0.6515], ["O", "4i", 0.3712, 0, 0.3046]], "relaxed_in": "r²SCAN", "starting_structure": "a calculated one from the Alexandria database"}, "values": {"electron_frohlich_coupling": null, "electron_polaron_binding_meV": null, "electron_polaron_mass_m_e": null, "hole_frohlich_coupling": 4.17, "hole_polaron_binding_meV": 317, "hole_polaron_mass_m_e": null, "mean_longitudinal_polar_phonon_meV": 73}, "ground_state": {"method": "r²SCAN", "program": "dft", "energy_above_hull_meV_per_atom": 24, "magnetic_order": "none"}, "notes_on_the_results": {"notes": ["ε∞ is 5.09 and ε₀ is 36.9, and 1/ε∞ − 1/ε₀, as a mean over directions, is 0.164. The longitudinal polar modes that screen most lie between 38 and 126 meV. One mean stands for them only roughly.", "Electrons, at a point near k = (0.94, 0.33, −0.39): the conductivity mass is 2.7, and α uses ⟨√m⟩² = 4.3. Summed over the polar modes, α is 4.83, and with a mean phonon of 71 meV the length √(ħ/2mω) is 3.6 Å. The polaron is bound by 368 meV, and its mass is 24. With the band's anisotropy, the coupling adds to the polaron's mass, to first order, as α = 8.23 would in a round band. By direction and band, the masses run from about 0.81 to 35 or more, so one mass stands for them only roughly. The polaron's mass is unsure, since at so strong a coupling it rises steeply with any error in α, and the carrier may trap itself. Many carriers would lie further from the edge than the band was followed, so the conductivity mass and the polaron's mass are rough. None of these numbers for the electrons counts as a value, since in r²SCAN another valley at a point near k = (0.01, 0.31, 0.01), or a flat stretch of the band, lies within 0.05 eV of their edge, and the model leaves that out.", "Holes, at a point near k = (0.03, 0.53, 0.03): the conductivity mass is 2.8, and α uses ⟨√m⟩² = 3.2. Summed over the polar modes, α is 4.17, and with a mean phonon of 71 meV the length √(ħ/2mω) is 4.1 Å. The polaron is bound by 317 meV, and its mass is 11. With the band's anisotropy, the coupling adds to the polaron's mass, to first order, as α = 5.79 would in a round band. By direction and band, the masses run from about 1.0 to 10 or more, so one mass stands for them only roughly. The polaron's mass counts as no value, since at so strong a coupling it rises steeply with any error in α, and the carrier may trap itself.", "Each band within 0.12 eV of an edge is calculated out to 0.4 Å⁻¹ from it, and interpolated smoothly between the calculated directions. The conductivity mass is from the carriers' mean squared speed in those bands, by Boltzmann's weights. Their kT is set to two fifths of the phonons' energy, so that a parabolic band's current would be carried at that energy.", "For the coupling and the range of masses, a band is taken as a parabola in each direction, which understates α and the polaron's mass where it flattens further out. Where it doesn't reach the phonons' energy, the parabola is fitted where it comes nearest to that, and is rough. In the coupling, a split-off band counts by its Boltzmann factor at 300 K, or is left out if it's over 0.04 eV away and flat in some direction. A polaron's mass is the conductivity mass times the factor that Feynman's whole solution gives for the ellipsoid that best fits its band.", "The remaining notes are on the crystal's structure and ground state.", "The crystal lies 24 meV per atom above another structure of this formula, one built by analogy with a form of InVO₄, in space group Cmcm."]}, "run_times": {"this_property": ["r²SCAN DFPT Γ-point phonons, permittivity and Born charges with their ground state (12 atoms, 108 k-points, further k-points of its own for the field's response): 27 s on 16 vCPUs (AMD EPYC).", "r²SCAN single point with band energies, 2 runs (12 atoms, 80 k-points, bands at 393 k-points): 10 to 12 s each on 16 vCPUs (AMD EPYC).", "r²SCAN single point with band energies, 5 runs (12 atoms, 80 k-points): from 8 s (bands at 1 k-point) to 10 s (bands at 37 k-points) on 4 vCPUs (AMD EPYC), summing to 45 s.", "Together these used 16 vCPU-minutes."]}}